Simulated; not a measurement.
{"formula": "Sb2Te3", "space_group": "R-3m", "property": "relaxed structure and ground state", "method": {"name": "MS2", "program": "VASP 6.6.1", "in_general": "The crystal is relaxed with density functional theory in VASP, a plane-wave PAW code, using MS2, a meta-GGA functional, with spin. DFT starts from a learned potential's guess (PET-MAD or PET-OMat) where that lies near the starting structure, and from the starting structure too where the guess goes far. A few collinear magnetic orders are tried wherever a moment survives, and the relaxation keeps the starting symmetry unless such an order lowers it. All this is at 0 K, for perfectly ordered crystals, without zero-point energy, spin–orbit coupling, a Hubbard U or long-range dispersion forces. VASP gives the energies, forces and stresses, and our own optimiser moves the atoms and the cell, with the stress corrected for the finite cutoff. In our tests, runs on one structure settled in states up to 0.17 eV per atom apart, and volumes were up to 8% too small.", "caveats": ["Spin–orbit coupling, which is left out, may narrow or close this gap. In our tests on 257 tellurides, pooled over methods from PBE and r²SCAN to hybrids and G₀W₀, it took 0.2 eV off the gap in the median, and up to 0.6."]}, "values": {"volume_Å3_per_atom": 33.05, "density_g_per_cm3": 6.29, "formation_energy_eV_per_atom": -0.112, "band_gap_eV": 0.32, "least_direct_gap_eV": 0.32, "magnetic_order": "none"}, "structure": {"cell": {"a": 4.265, "c": 31.461}, "sites": [["Sb", "6c", 0, 0, 0.3958], ["Te", "3a", 0, 0, 0], ["Te", "6c", 0, 0, 0.217]], "relaxed_in": "MS2", "starting_structure": "a measured one from the Crystallography Open Database", "before_relaxation": {"space_group": "R-3m", "cell": {"a": 4.264, "c": 30.458}, "sites": [["Sb", "6c", 0, 0, 0.3988], ["Te", "3a", 0, 0, 0], ["Te", "6c", 0, 0, 0.2128]]}}, "measured": ["Measured at 302 K: a = 4.264 Å and c = 30.458 Å (Anderson and Krause, Acta Crystallographica B, 1974; COD 9007590). The relaxed volume is 3.3% larger. In the measured cell, the relaxed fractional coordinates put every atom within 0.13 Å of its measured place."], "notes_on_the_results": {"notes": ["Relaxed Sb₂Te₃: space group R-3m, 5 atoms in the primitive cell, 33.05 Å³ per atom, 6.29 g/cm³", "Neighbours: Sb has 6 Te (3 at 2.99 and 3 at 3.15 Å) [SbTe₆ octahedron, angles 85 to 92°]. Te1 has 6 Sb at 3.15 Å. Te2 has 3 Sb at 2.99 Å.", "The strongest bonds, judged by their lengths, form layers, and the shortest contact between those is Te–Te at 4.01 Å.", "DFT ends in this structure both from the starting structure and from a learned potential's guess.", "Formation energy: −0.112 eV per atom, from rhombohedral Sb (space group R-3m) and trigonal Te (space group P3_121).", "Magnetism: no moments survive from a start with parallel spins.", "Band gap (MS2): 0.32 eV, direct, at Γ. Spin–orbit coupling, which is left out, may narrow or close this gap. In our tests on 257 tellurides, pooled over methods from PBE and r²SCAN to hybrids and G₀W₀, it took 0.2 eV off the gap in the median, and up to 0.6."]}, "run_times": {"this_calculation": ["VASP, MS2 single point, 2 runs (5 atoms, 49 k-points, spin-polarised, light settings): 1.7 min each on 4 vCPUs (AMD EPYC).", "The learned potential PET-OMat, finite-difference Hessian to precondition DFT's relaxation, 5 runs (5 atoms): 7 to 11 s each on 4 vCPUs (AMD EPYC), summing to 47 s.", "VASP, MS2 relaxation, 5 runs (5 atoms): from 4.2 min (121 k-points, 3 steps) to 9.4 min (121 k-points, 8 steps) on 4 vCPUs (AMD EPYC), summing to 33 min.", "VASP, MS2 single point with band energies (5 atoms, 121 k-points, bands at 106 k-points): 6.5 min on 4 vCPUs (AMD EPYC).", "Together these used 2.9 vCPU-hours."]}}